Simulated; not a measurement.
{"formula": "YB2", "space_group": "P6/mmm", "property": "relaxed structure and ground state", "method": {"name": "BLYP", "program": "dft", "in_general": "The crystal is relaxed with density functional theory in a plane-wave PAW code, using BLYP, a GGA functional, with spin. DFT starts from a learned potential's guess (PET-MAD or PET-OMat) where that lies near the starting structure, and from the starting structure too where the guess goes far. A few collinear magnetic orders are tried wherever a moment survives, and the relaxation keeps the starting symmetry unless such an order lowers it. All this is at 0 K, for perfectly ordered crystals, without zero-point energy, spin–orbit coupling, a Hubbard U or long-range dispersion forces."}, "values": {"volume_Å3_per_atom": 12.43, "density_g_per_cm3": 4.92, "formation_energy_eV_per_atom": -0.544, "band_gap_eV": 0.0, "magnetic_order": "none"}, "structure": {"cell": {"a": 3.318, "c": 3.913}, "sites": [["Y", "1a", 0, 0, 0], ["B", "2d", "1/3", "2/3", 0.5]], "relaxed_in": "BLYP", "starting_structure": "a measured one from the Crystallography Open Database", "before_relaxation": {"space_group": "P6/mmm", "cell": {"a": 3.304, "c": 3.846}, "sites": [["Y", "1a", 0, 0, 0], ["B", "2d", "1/3", "2/3", 0.5]]}}, "measured": ["Measured at an unlisted temperature: a = 3.304 Å and c = 3.846 Å (High Temperatures-High Pressures 22, 453, 1990; COD 1510853). The relaxed volume is 2.6% larger."], "notes_on_the_results": {"notes": ["Relaxed YB₂: space group P6/mmm, 3 atoms in the primitive cell, 12.43 Å³ per atom, 4.92 g/cm³", "Neighbours: Y has 12 B at 2.74 Å and 6 Y at 3.32 Å. B has 3 B at 1.92 Å and 6 Y at 2.74 Å.", "Formation energy: −0.544 eV per atom, from hcp Y (space group P6_3/mmc) and α-rhombohedral B (space group R-3m).", "Magnetism: no moments. No lower state came from starting with parallel spins.", "Band gap (BLYP): none, so it is a metal. The density of states at the Fermi level, averaged over about 0.1 eV, is 0.32 per eV per atom."]}, "run_times": {"this_calculation": ["BLYP single point, 4 runs (3 atoms): from 2 s (294 k-points, spin-polarised) to 3 s (1,089 k-points, spin-polarised, light settings) on 4 vCPUs (AMD EPYC), summing to 10 s.", "BLYP relaxation, 2 runs (3 atoms, 5 steps): 4 s (1,210 k-points) and 7 s (6,800 k-points) on 4 vCPUs (AMD EPYC).", "BLYP single point with band energies (3 atoms, 1,440 k-points, bands at 414 k-points): 3 s on 4 vCPUs (AMD EPYC).", "Together these used 96 vCPU-seconds."]}}